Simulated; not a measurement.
{"formula": "Li2CrO4·2H2O", "space_group": "P2_12_12_1", "property": "band gap under pressure", "method": {"name": "r²SCAN, from cells of slightly less and more volume with the shape and atoms relaxed, at 0 K", "program": "dft", "known_error": "In our tests of r²SCAN on nine mostly stiff crystals without moments, the gap's dE/d ln V was on average 1.0 eV from the measured one and its dE/dP 7 meV per GPa, though a soft crystal's error per GPa can be many times that."}, "notes": ["The remaining notes are on the crystal's structure and ground state.", "In a chromate or an alkali metal's vanadate, the gap in r²SCAN can be too wide, as four were by 15 to 23% in our tests."], "caution": "Some of these results are doubtful; see the notes after them.", "values": {"gap_slope_with_pressure_meV_per_GPa": 8.4, "gap_slope_with_log_volume_eV": -0.32, "least_direct_gap_slope_with_log_volume_eV": -0.32, "hydrostatic_bulk_modulus_GPa": 37.7}, "structure": {"cell": {"a": 5.47, "b": 7.704, "c": 11.875}, "sites": [["Li", "4a", 0.0821, 0.2048, 0.0006], ["Li", "4a", 0.1783, 0.1359, 0.3724], ["Cr", "4a", 0.1759, 0.1175, 0.6343], ["O", "4a", 0.1189, 0.6608, 0.8524], ["O", "4a", 0.1668, 0.7004, 0.1396], ["O", "4a", 0.196, 0.6666, 0.3872], ["O", "4a", 0.2009, 0.6426, 0.6112], ["O", "4a", 0.2246, 0.0156, 0.5144], ["O", "4a", 0.2408, 0.0043, 0.2381], ["H", "4a", 0.161, 0.7028, 0.3107], ["H", "4a", 0.1765, 0.6745, 0.6897], ["H", "4a", 0.2369, 0.5182, 0.6145], ["H", "4a", 0.2423, 0.5443, 0.3786]], "relaxed_in": "r²SCAN", "starting_structure": "a calculated one from the Materials Project"}, "ground_state": {"method": "r²SCAN", "program": "dft", "energy_above_hull_meV_per_atom": 2, "band_gap_eV": 3.35, "magnetic_order": "none"}, "notes_on_the_results": {"notes": ["With 2% less and more volume (steps of 0.02 in ln V), and the shape and atoms relaxed, the pressure changes by +0.79 and −0.72 GPa, which is a bulk modulus of 37.7 GPa. Each 1% of volume changes a by 0.48%, b by 0.24% and c by 0.28%.", "The r²SCAN gap changes by +6 meV when squeezed and by −6 meV when stretched, so dE/d ln V is −0.32 eV and dE/dP is 8.4 meV per GPa.", "The gap stays direct, so the least direct gap has nearly the same slope.", "A slope of under 1 eV in the volume is within the method's error, so even its sign is unsure."]}, "run_times": {"this_property": ["r²SCAN relaxation in a fixed cell, 6 runs (52 atoms, 80 k-points): from 34 s (2 steps) to 77 s (5 steps) on 16 vCPUs (AMD EPYC), summing to 6.2 min.", "r²SCAN single point with band energies, 3 runs (52 atoms, bands at 30 k-points): from 21 s (16 k-points) to 25 s (24 k-points) on 16 vCPUs (AMD EPYC), summing to 69 s.", "Together these used 2.0 vCPU-hours."]}}